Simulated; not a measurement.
{"formula": "CeRhAl4Si2", "space_group": "P4/mmm", "property": "electric field gradients and quadrupole couplings", "method": {"name": "r²SCAN", "program": "dft", "known_error": "In our tests on 74 crystals, none a known magnet or with a U, 83 quadrupole couplings lay typically 10% from the measured ones, but small ones can be far off, and in four salts with nearly degenerate d orbitals Fe's Mössbauer splittings were mostly 1.6 to 3 times too large."}, "notes": ["The gradients are for atoms at rest. Vzz is the tensor's principal value of largest size. A coupling is the size of eQVzz/h, for the isotope's tabulated quadrupole moment Q (Stone, IAEA, INDC(NDS)-0833, 2021).", "Spin–orbit coupling is left out, which can move the gradients at and beside Ce. In our tests it moved some heavy elements' by next to nothing, and Bi's in Bi₂Se₃ by over half.", "The gradients are those of the magnetic state, whose order, uneven filling of the orbitals or slight distortion can give a site a gradient or an asymmetry that the structure's symmetry forbids. Where it makes a site's atoms differ, the largest is given. An NQR line leaves out the hyperfine field of that order, which would split it.", "The remaining notes are on the crystal's structure and ground state.", "r²SCAN leaves the 4f electron of trivalent Ce at the Fermi level, which can make an insulator a metal. A partly filled 4f shell has several states in r²SCAN, and a calculation can end in one that is up to 0.1 eV per atom above the lowest.", "r²SCAN can give a metal moments that are too large, or that the real one lacks, and can choose the wrong order."], "caution": "Some of these results are doubtful; see the notes after them.", "structure": {"cell": {"a": 4.223, "c": 7.99}, "sites": [["Ce", "1a", 0, 0, 0], ["Rh", "1b", 0, 0, 0.5], ["Al", "4i", 0, 0.5, 0.332], ["Si", "2h", 0.5, 0.5, 0.1431]], "relaxed_in": "r²SCAN", "starting_structure": "a calculated one from the Materials Project"}, "values": {"sites": {"Ce": {"Vzz_1e21_V_per_m2": null}, "Rh": {"Vzz_1e21_V_per_m2": 1.93, "asymmetry": 0.54}, "Al": {"Vzz_1e21_V_per_m2": 3.09, "asymmetry": 0.73, "Vzz_axis": "at right angles to c", "isotope": "27Al", "quadrupole_coupling_size_MHz": 10.9, "highest_NQR_line_MHz": 3.03}, "Si": {"Vzz_1e21_V_per_m2": 0.24, "asymmetry": 0.88}}}, "ground_state": {"method": "r²SCAN", "program": "dft", "energy_above_hull_meV_per_atom": 0, "magnetic_order": "antiferromagnetic", "kind_of_order_is_decided_in_this_method": false}, "notes_on_the_results": {"notes": ["In 10²¹ V/m², Vzz comes out as +6.34 (asymmetry 0.01) at Ce. That isn't given as a value, since the f shell may be partly filled, and this calculation can't be relied on for which of its orbitals are filled.", "By Löwdin's projections, Al's p orbital along the axis of Vzz holds 0.57 electrons, and the two across it 0.75 each on average. These counts move charge from anions to cations, so they compare only between sites with like neighbours, and to about 0.03 electron. In our tests an imbalance of under 0.2 electron followed the gradient poorly.", "At Rh and Si, a coarser mesh of k-points may change the gradient by up to a quarter, or by 0.04 × 10²¹ V/m² where it is small.", "Where the asymmetry is near 1, Vzz's sign and axis say little.", "The remaining notes are on the crystal's structure and ground state.", "The magnetic order is undecided, since the lowest states are too close to rank with confidence.", "In its magnetic order, a distortion strains the crystal by up to 0.5%, which is averaged out in the structure that is given."]}, "run_times": {"this_property": ["r²SCAN single point with electric field gradients, 2 runs (16 atoms, spin-polarised): 50 s (288 k-points) and 74 s (660 k-points) on 16 vCPUs (AMD EPYC).", "r²SCAN single point (16 atoms, 288 k-points, spin-polarised): 51 s on 16 vCPUs (AMD EPYC).", "Together these used 47 vCPU-minutes."]}}